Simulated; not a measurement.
{"formula": "MgSb2O4", "space_group": "P4_2/mbc", "property": "self-trapping of a carrier as a small polaron", "of": {"carrier": "hole"}, "method": {"name": "r²SCAN supercell at one k-point, searched from several distortions in PBEsol, with the carrier's self-interaction avoided by taking its energy from an orbital of the distorted, neutral cell and its forces from a run with a twentieth of it, and corrected for the cell's size", "program": "VASP 6.6.1, with our DFT code for the permittivities, and pydefect 0.10.1 for the correction", "known_error": "In 34 cases in oxides and halides, of which only three were free holes, it agreed with measurement on whether a carrier traps itself."}, "notes": ["The values leave out spin–orbit coupling.", "The remaining notes are on the crystal's structure and ground state.", "The gap in r²SCAN is typically 20 to 30% too narrow, by our tests."], "caution": "Some of these results are doubtful; see the notes after them.", "values": {"trapping_energy_eV": null}, "structure": {"cell": {"a": 8.506, "c": 5.957}, "sites": [["Mg", "4d", 0, 0.5, 0.25], ["Sb", "8h", 0.1651, 0.1751, 0], ["O", "8g", 0.1773, 0.6773, 0.25], ["O", "8h", 0.1341, 0.4002, 0]], "relaxed_in": "r²SCAN", "starting_structure": "a calculated one from the Materials Project"}, "ground_state": {"method": "r²SCAN", "program": "our DFT code", "energy_above_hull_meV_per_atom": 0, "magnetic_order": "none"}, "notes_on_the_results": {"notes": ["The supercell has 56 atoms, and its images lie 10.4 Å apart. In that cell, at one mean-value k-point, away from Γ, VASP relaxed five starting distortions with PBEsol, in which none bound the hole, and then the likeliest of them with r²SCAN. In r²SCAN, at that k-point, the undistorted cell's highest filled orbital is 67% on O and 33% on Sb, counting only what lies within spheres about the atoms. The hole's level is the energy of the highest filled orbital of the distorted, neutral cell.", "The numbers below aren't settled, and the hole may not be trapped at all, since it is spread over many atoms, and bound only by the correction for the cell's size.", "The hole traps itself, and gains 0.18 eV over a free one at the valence-band top. Its level lies 0.93 eV above that edge, and the distortion costs 0.75 eV of that. In this small cell the hole is on the verge of spreading out, so these numbers are for the lowest-energy structure in which it stayed localised. The true polaron may be a little wider, with a slightly different energy, and its level's depth is less certain than usual.", "23% of its orbital is on one Sb, with 35% in all on two O nearby. The Sb's 3 bonds to O, of 1.94 to 2.01 Å, shorten by between 0.01 and 0.05 Å. The Sb moves 0.21 Å relative to those neighbours.", "These energies already include pydefect's correction for the cell's small size, mostly for the ions' polarisation beyond it. It lowers the hole's energy by 0.26 eV and deepens its level by 0.50 eV, but those parts depend on the supercell, and only the totals belong to the crystal. The correction uses a high-frequency permittivity of 4.1 to 4.4 by axis, and a static permittivity of 8.3 to 10.5 by axis.", "Hopping barrier: not settled, since hops are searched for in PBEsol, which doesn't hold the hole in this state."]}, "run_times": {"this_property": ["Our DFT code, r²SCAN single point (28 atoms, 24 k-points): 15 s on 4 vCPUs (Intel Xeon Platinum 8175M).", "Our DFT code, r²SCAN DFPT Γ-point phonons, permittivity and Born charges with their ground state (28 atoms, 54 k-points, further k-points of its own for the field's response): 5.7 min on 4 vCPUs (AMD EPYC 9R45).", "pydefect, finite-size charge corrections, 3 runs: 2 to 4 s each on 4 vCPUs (Intel Xeon), summing to 8 s."]}}